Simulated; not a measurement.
{"case": "Cl as an interstitial at the interface of NiSi(101) on Si(111)", "method": "The results below are calculated by density functional theory, and not measured. Each follows the name of its functional. The learned potential PET-MAD relaxed 328 starting structures. From its lowest, the roomiest holes and displacements of the best, r²SCAN in our DFT code (PAW, 500 eV, Gaussian smearing of 0.1 eV) relaxed 37 to 0.02 eV/Å on a shifted 3×3 k-mesh, and gave the listed sites' values on 6×6. The slab has a dipole correction. Its two ends are held, at the distance that PET-MAD's relaxation or else the clean cell gave, unless r²SCAN's stress across it was over 0.3 GPa and so reset that. HSE06, also in our DFT code, ran on the whole cell at r²SCAN's structures. Its value is its difference from r²SCAN on 4×4, added to r²SCAN's. Taking that on 3×3 instead moves the energies and shifts that are given by up to 0.02 eV. For 4 of HSE06's sites our DFT code warned that a state with a gap or unpaired electrons might lie lower, which wasn't pursued. Band edges are the bulk crystal's in the same functional, placed in the cell by the potential at its atoms. For the lower density, only each region's lowest site, and any undistorted rival of a distorted one, were relaxed again by r²SCAN in a wider cell, with spin where they had it and values on 3×3. The meshes leave a change of under about 0.03 eV between the densities unresolved. A site has spin only where a moment is given. Nothing has spin–orbit coupling.", "check_against_measurements": "This method failed its check against measurements: r²SCAN missed 14 segregation and partition energies at silicides and germanides by 0.46 eV (root mean square), against 0.28 eV for guessing zero, though nearly all of those rest on one study each and about half weren't at equilibrium. Its shifts at the lowest site missed 22 measured changes in the effective barrier, mostly at unknown densities of dopant, by 0.26 eV, against 0.29 eV for guessing no change, and had the right sign for only 11 of the 15 that were 0.1 eV or more. No measurement tested the segregation energy from the semiconductor's interior, which site is lowest, the barriers themselves, or any value in HSE06 or at the lower density.", "numerical_checks": "In 24 cases at contacts, r²SCAN single points in VASP came within 0.08 eV of our DFT code's for one segregation energy each and any shift, and a finer k-mesh moved those by up to 0.04 eV. A longer search found no lower site for that energy but for a form of Se in Si that only a dense sheet can take. A slab thinner by a fifth moved four dopants' energies at one contact by up to 0.07 eV from the semiconductor's interior and 0.13 eV from the metal's.", "limits": "This is one ordered interface at 0 K, with one dopant atom in each cell. It has no steps, dislocations, vacancies, clusters or second phases, which can dominate a real sample, and nothing tests whether so much of the dopant would dissolve.", "interface": "Calculated figures here are r²SCAN's, unless another method is named. NiSi (MnP type, space group Pnma, with a = 5.11, b = 3.35 and c = 5.57 Å before straining) is laid with its (101) face on Si(111), and its [1 0 −1] direction along the semiconductor's [1 0 −1]. The semiconductor has r²SCAN's own lattice, and the contact is strained to fit it, by +1.9% along that direction and −0.4% across it. That leaves it under a mean tension of 2.4 GPa, which a relaxed film lacks. That stress lowers a dopant's energy inside the contact by about 0.08 eV for each 5 Å³ that it adds, and does the opposite for one that shrinks the crystal. This orientation was picked because it fits a small cell, and needn't be the one in which a real film grows. The Si ends in a plane of 4 Si. The next plane has 4 Si, and the one over it 4 Ni and 2 Si. At the interface, 3 Si lie off the contact's own sites, and are counted with it. The bonds from the semiconductor to the contact, up to 1.2 times the sum of the covalent radii, are 4 Si–Si of 2.31 to 2.40 Å. The slab has 29 Å of the semiconductor under 15 Å of the contact. The contact's far face is held on the strained crystal's sites, and is bare. Hydrogen closes every bond of the semiconductor's far face. The learned potential PET-MAD searched over where each crystal ends and how the two lie, with single atoms of Ni and Si added or removed, and r²SCAN relaxed 10 of its lowest structures. The lowest of those was taken. Short anneals with that potential then found no lower arrangement of the same atoms. The search may have missed a lower structure, and kept only abrupt ones, so any mixing or further reaction of the two crystals is left out. The structure wasn't compared with a measured one.", "definitions": "The segregation energy is that of the cell with Cl on the lowest site found at the interface, less that with it on the lowest found in one side's interior, both as an interstitial. It is negative where the dopant prefers the interface, which reaches from about 3.1 Å under the boundary to 3.5 Å over it. The boundary is the height at which Si, below, meets NiSi. The energies in sites count from that lowest site at the interface. Every cell is neutral and has one dopant, so in an interior too the dopants form a sheet. Its carriers can pass to the other side, 1 to 2 nm away, so that reference isn't a bulk crystal's at a set Fermi level. The shift is the doped cell's barrier for electrons less the clean cell's, from the electrostatic potential at the deep atoms of each side, so that it includes any band bending in the first 1 to 2 nm. The barrier for holes changes by as much the other way. A barrier lies between the Fermi level and a band edge of bulk Si, and is negative where the Fermi level is in that band. Cl was also tried in place of Ni or Si, with DFT only where the potential put that near the lowest. Sites that replace different atoms are compared at the chemical potentials that the crystals Si and NiSi set.", "warnings": ["Some of these results are doubtful; see the notes after them."], "dopant_density_in_1e14_per_cm2": 1.95, "segregation_energy_eV": {"from the interior of Si": {"r2SCAN": -2.23, "HSE06": -2.28}, "from the interior of NiSi": {"r2SCAN": -4.54, "HSE06": -4.64}}, "electron_barrier_shift_eV": {"r2SCAN": 0.21, "HSE06": 0.27}, "lowest_site_at_the_interface": {"relaxed_in": "r2SCAN", "place": "the interface", "sort": "as an interstitial", "height_over_the_boundary_A": 0.8, "neighbours": "1 Ni at 2.20 Å and 1 Si at 2.25 Å", "largest_move_of_another_atom_A": 1.2}, "partition_energy_eV": {"inside NiSi less inside Si": {"r2SCAN": 2.31, "HSE06": 2.37}}, "barriers_eV": {"r2SCAN": {"clean": {"for electrons": 0.39, "for holes": 0.39}, "doped": {"for electrons": 0.6, "for holes": 0.18}}, "HSE06": {"clean": {"for electrons": 0.52, "for holes": 0.64}, "doped": {"for electrons": 0.79, "for holes": 0.37}}}, "at_a_lower_density_in_r2SCAN": {"dopant_density_in_1e14_per_cm2": 0.97, "segregation_energy_eV": {"from the interior of Si": -2.48, "from the interior of NiSi": -3.46}, "electron_barrier_shift_eV": 0.11, "neighbours_at_the_interface": "1 Ni at 2.27 Å and 1 Si at 2.30 Å"}, "over_all_sorts_of_site_in_r2SCAN": {"lowest_sort": {"at the interface": "in place of Si", "inside Si": "as an interstitial", "inside NiSi": "in place of Si"}, "segregation_energy_eV": {"from the interior of Si": -3.32, "from the interior of NiSi": -3.37}, "electron_barrier_shift_eV": -0.3}, "sites": [{"relaxed_in": "r2SCAN", "place": "the interior of Si", "sort": "as an interstitial", "height_over_the_boundary_A": -15.7, "neighbours": "2 Si at 2.18 to 2.19 Å", "largest_move_of_another_atom_A": 0.7, "counts_as_the_interface": false, "energy_eV": {"r2SCAN": 2.23, "HSE06": 2.28}, "raises_the_upper_ends_levels_against_the_lowers_by_eV": {"r2SCAN": 0.46}}, {"relaxed_in": "r2SCAN", "place": "the interface", "sort": "as an interstitial", "height_over_the_boundary_A": 0.4, "neighbours": "1 Si at 2.15 Å and 1 Ni at 2.37 Å", "largest_move_of_another_atom_A": 1.3, "counts_as_the_interface": true, "energy_eV": {"r2SCAN": 0.2}, "electron_barrier_shift_eV": {"r2SCAN": -0.28}}, {"relaxed_in": "r2SCAN", "place": "the first atomic layer of NiSi", "sort": "in place of Si", "height_over_the_boundary_A": 0.6, "neighbours": "1 Si at 2.14 Å and 1 Ni at 2.23 Å", "replaces_atom": 86, "moved_off_that_site_A": 0.4, "largest_move_of_another_atom_A": 0.7, "counts_as_the_interface": true, "energy_eV": {"r2SCAN": -1.08, "HSE06": -1.04}, "electron_barrier_shift_eV": {"r2SCAN": -0.3, "HSE06": -0.31}}, {"relaxed_in": "r2SCAN", "place": "the interface", "sort": "as an interstitial", "height_over_the_boundary_A": 0.8, "neighbours": "1 Ni at 2.20 Å and 1 Si at 2.25 Å", "largest_move_of_another_atom_A": 1.2, "counts_as_the_interface": true, "energy_eV": {"r2SCAN": 0.0, "HSE06": 0.0}, "electron_barrier_shift_eV": {"r2SCAN": 0.21, "HSE06": 0.27}}, {"relaxed_in": "r2SCAN", "place": "the interface", "sort": "as an interstitial", "height_over_the_boundary_A": 0.8, "neighbours": "1 Ni at 2.23 Å and 1 Si at 2.39 Å", "largest_move_of_another_atom_A": 0.9, "counts_as_the_interface": true, "energy_eV": {"r2SCAN": 0.48}, "electron_barrier_shift_eV": {"r2SCAN": 0.1}}, {"relaxed_in": "r2SCAN", "place": "the interface", "sort": "as an interstitial", "height_over_the_boundary_A": 0.8, "neighbours": "1 Ni at 2.17 Å and 1 Si at 2.24 Å", "largest_move_of_another_atom_A": 0.8, "counts_as_the_interface": true, "energy_eV": {"r2SCAN": 0.28}, "electron_barrier_shift_eV": {"r2SCAN": -0.07}}, {"relaxed_in": "r2SCAN", "place": "the interior of NiSi", "sort": "as an interstitial", "height_over_the_boundary_A": 6.6, "neighbours": "2 Ni at 2.10 to 2.15 Å and 1 Si at 2.21 Å", "largest_move_of_another_atom_A": 1.4, "counts_as_the_interface": false, "energy_eV": {"r2SCAN": 4.54, "HSE06": 4.64}}, {"relaxed_in": "r2SCAN", "place": "the interior of NiSi", "sort": "in place of Si", "height_over_the_boundary_A": 8.0, "neighbours": "6 Ni at 2.23 to 2.61 Å", "replaces_atom": 112, "counts_as_the_interface": false, "energy_eV": {"r2SCAN": 2.29}}, {"relaxed_in": "r2SCAN", "place": "the interior of NiSi", "sort": "in place of Si", "height_over_the_boundary_A": 8.6, "neighbours": "5 Ni at 2.23 to 2.60 Å", "replaces_atom": 117, "counts_as_the_interface": false, "energy_eV": {"r2SCAN": 2.43}}], "change_in_an_electrons_potential_energy": {"about": "In r²SCAN, with the dopant on that lowest site: the median over the other atoms in slices of 4 Å, against the deep atoms of Si.", "height_over_the_boundary_A": [-30, -27, -23, -18, -14, -10, -6, -2, 2, 6, 10, 14, 16], "eV": [0.0, 0.0, 0.0, 0.0, 0.0, 0.0, -0.01, 0.01, -0.1, -0.22, -0.21, -0.21, -0.21]}, "structures": {"about": "Cartesian positions in Å, both relaxed in r²SCAN. The doped one has the lowest site at the interface, and began from PET-MAD's relaxed structure. Atoms count from 1.", "cell": [[0.0, 6.6678, 0.0], [-7.6993, 0.0, 0.0], [0.0, 0.0, 60.8106]], "boundary_z": 38.18, "held_atoms": [1, 2, 8, 9, 15, 16, 22, 23, 29, 30, 31, 32, 126, 127, 128, 129, 130, 131, 132, 133, 145, 146, 147, 148, 149, 150, 151, 152], "clean": ["Si -5.764 3.333 7.995", "Si -3.839 4.444 8.755", "Si -3.841 4.445 11.110", "Si -1.916 5.556 11.897", "Si -1.918 5.556 14.254", "Si -7.692 6.667 15.041", "Si -7.694 6.668 17.399", "Si -7.689 6.666 7.995", "Si -5.764 1.110 8.755", "Si -5.766 1.111 11.110", "Si -3.841 2.222 11.897", "Si -3.843 2.222 14.254", "Si -1.918 3.333 15.040", "Si -1.919 3.334 17.398", "Si -1.914 3.333 7.995", "Si -7.689 4.444 8.755", "Si -7.691 4.445 11.110", "Si -5.766 5.556 11.897", "Si -5.767 5.556 14.254", "Si -3.843 6.667 15.041", "Si -3.844 6.668 17.399", "Si -3.839 6.666 7.995", "Si -1.914 1.110 8.755", "Si -1.916 1.111 11.110", "Si -7.691 2.222 11.897", "Si -7.692 2.222 14.254", "Si -5.768 3.333 15.040", "Si -5.769 3.334 17.398", "H -5.764 3.333 6.500", "H -7.689 6.666 6.500", "H -1.914 3.333 6.500", "H -3.839 6.666 6.500", "Si -5.769 1.111 18.185", "Si -5.771 1.112 20.543", "Si -3.846 2.223 21.330", "Si -3.848 2.224 23.688", "Si -1.924 3.335 24.477", "Si -1.927 3.335 26.836", "Si -7.701 4.447 27.620", "Si -7.705 4.447 29.979", "Si -5.787 5.563 30.772", "Si -7.694 4.445 18.184", "Si -7.695 4.445 20.542", "Si -5.770 5.556 21.327", "Si -5.771 5.556 23.684", "Si -3.848 6.668 24.470", "Si -3.850 6.668 26.827", "Si -1.921 1.106 27.607", "Si -1.919 1.102 29.961", "Si -7.706 2.220 30.753", "Si -1.919 1.111 18.186", "Si -1.921 1.112 20.544", "Si -7.696 2.223 21.331", "Si -7.697 2.224 23.690", "Si -5.772 3.335 24.477", "Si -5.774 3.337 26.837", "Si -3.850 4.451 27.625", "Si -3.853 4.455 29.987", "Si -1.925 5.557 30.784", "Si -3.844 4.445 18.184", "Si -3.845 4.445 20.541", "Si -1.921 5.556 21.329", "Si -1.922 5.557 23.686", "Si -7.695 6.667 24.469", "Si -7.695 6.666 26.825", "Si -5.773 1.112 27.617", "Si -5.773 1.114 29.975", "Si -3.835 2.222 30.738", "Si -5.798 5.563 33.134", "Si -3.870 0.010 33.894", "Si -3.900 0.019 36.244", "Si -2.466 1.166 39.442", "Si -7.708 2.221 33.108", "Si -5.756 3.308 33.832", "Si -5.720 3.309 36.163", "Si -3.847 4.466 37.010", "Si -4.459 4.518 39.267", "Si -1.931 5.559 33.153", "Si -0.018 0.022 33.955", "Si -0.022 0.046 36.338", "Si -5.736 1.171 39.537", "Si -3.822 2.220 33.085", "Si -1.918 3.331 33.937", "Si -1.917 3.329 36.315", "Si -7.625 4.435 36.931", "Si -6.796 4.504 39.088", "Ni -0.251 4.511 40.892", "Ni -4.119 6.390 40.586", "Ni -2.935 6.154 42.953", "Ni -6.649 4.504 42.990", "Si -1.287 4.507 42.937", "Si -6.411 6.209 41.332", "Si -1.841 6.068 40.905", "Si -4.433 4.504 42.044", "Ni -4.482 4.506 44.382", "Ni -0.663 6.203 44.421", "Si -2.921 6.168 45.222", "Si -6.087 6.167 44.586", "Si -0.969 4.506 45.960", "Ni -0.275 1.161 40.704", "Ni -4.120 2.625 40.572", "Ni -2.932 2.857 42.950", "Ni -6.735 1.175 43.041", "Si -1.319 1.171 42.796", "Si -6.422 2.802 41.316", "Si -1.830 2.938 40.898", "Si -4.513 1.179 42.290", "Ni -4.459 1.173 44.488", "Ni -0.663 2.810 44.419", "Si -2.919 2.846 45.221", "Si -6.087 2.845 44.589", "Si -0.984 1.173 45.986", "Si -5.783 1.142 37.133", "Si -2.011 1.109 37.122", "Ni -7.106 6.168 46.731", "Ni -3.223 4.506 46.779", "Si -5.490 4.506 46.557", "Ni -0.964 4.506 48.223", "Ni -4.854 6.166 48.154", "Ni -3.620 6.172 50.486", "Ni -7.413 4.506 50.539", "Si -1.994 4.506 50.356", "Si -7.100 6.171 48.990", "Si -2.577 6.169 48.375", "Si -5.177 4.506 49.728", "Ni -5.131 4.506 51.980", "Ni -1.325 6.173 51.924", "Ni -0.077 6.173 54.255", "Ni -3.883 4.506 54.311", "Si -6.162 4.506 54.104", "Si -3.571 6.173 52.748", "Si -6.744 6.173 52.130", "Si -1.636 4.506 53.486", "Ni -7.107 2.845 46.732", "Ni -3.230 1.173 46.799", "Si -5.508 1.172 46.588", "Ni -0.968 1.173 48.227", "Ni -4.854 2.846 48.154", "Ni -3.620 2.840 50.486", "Ni -7.413 1.172 50.532", "Si -1.996 1.172 50.365", "Si -7.100 2.842 48.990", "Si -2.577 2.843 48.376", "Si -5.171 1.172 49.724", "Ni -5.131 1.172 51.980", "Ni -1.325 2.839 51.924", "Ni -0.077 2.839 54.255", "Ni -3.883 1.172 54.311", "Si -6.162 1.172 54.104", "Si -3.571 2.839 52.748", "Si -6.744 2.839 52.130", "Si -1.636 1.172 53.486"], "doped": ["Si -5.764 3.333 7.736", "Si -3.839 4.444 8.496", "Si -3.827 4.419 10.851", "Si -1.901 5.527 11.639", "Si -1.891 5.506 13.996", "Si -7.664 6.614 14.783", "Si -7.654 6.592 17.140", "Si -7.689 6.666 7.736", "Si -5.764 1.110 8.495", "Si -5.752 1.085 10.851", "Si -3.826 2.193 11.639", "Si -3.816 2.172 13.996", "Si -1.890 3.280 14.783", "Si -1.880 3.259 17.141", "Si -1.914 3.333 7.736", "Si -7.689 4.444 8.496", "Si -7.677 4.419 10.851", "Si -5.751 5.527 11.638", "Si -5.741 5.506 13.996", "Si -3.815 6.614 14.783", "Si -3.805 6.592 17.141", "Si -3.839 6.666 7.736", "Si -1.914 1.110 8.495", "Si -1.902 1.085 10.851", "Si -7.675 2.193 11.639", "Si -7.666 2.172 13.996", "Si -5.740 3.280 14.783", "Si -5.730 3.259 17.142", "H -5.764 3.333 6.241", "H -7.689 6.666 6.241", "H -1.914 3.333 6.241", "H -3.839 6.666 6.241", "Si -5.728 1.033 17.928", "Si -5.718 1.012 20.286", "Si -3.791 2.119 21.071", "Si -3.780 2.098 23.428", "Si -1.856 3.207 24.220", "Si -1.846 3.186 26.579", "Si -7.612 4.292 27.350", "Si -7.598 4.270 29.701", "Si -5.691 5.386 30.524", "Si -7.653 4.367 17.928", "Si -7.643 4.346 20.287", "Si -5.716 5.454 21.073", "Si -5.705 5.433 23.432", "Si -3.781 6.542 24.221", "Si -3.771 6.523 26.580", "Si -1.841 0.959 27.366", "Si -1.829 0.936 29.724", "Si -7.612 2.058 30.518", "Si -1.878 1.032 17.927", "Si -1.868 1.011 20.285", "Si -7.642 2.120 21.072", "Si -7.632 2.099 23.430", "Si -5.703 3.204 24.213", "Si -5.692 3.182 26.569", "Si -3.773 4.296 27.362", "Si -3.766 4.277 29.721", "Si -1.821 5.363 30.481", "Si -3.803 4.367 17.928", "Si -3.793 4.346 20.287", "Si -1.867 5.454 21.075", "Si -1.857 5.433 23.435", "Si -7.628 6.542 24.218", "Si -7.616 6.522 26.577", "Si -5.693 0.962 27.375", "Si -5.684 0.946 29.739", "Si -3.746 2.054 30.509", "Si -5.693 5.371 32.892", "Si -3.708 -0.216 33.572", "Si -3.670 -0.261 35.899", "Si -2.664 1.154 39.411", "Si -7.611 2.045 32.881", "Si -5.660 3.130 33.644", "Si -5.634 3.111 35.996", "Si -3.764 4.261 36.873", "Si -4.485 4.364 39.158", "Si -1.808 5.326 32.829", "Si 0.054 -0.174 33.658", "Si 0.030 -0.187 36.022", "Si -5.654 0.035 38.793", "Si -3.728 2.034 32.865", "Si -1.826 3.135 33.733", "Si -1.842 3.116 36.140", "Si -7.566 4.249 36.753", "Si -6.863 4.733 38.931", "Ni -0.268 4.546 40.870", "Ni -4.214 6.370 40.524", "Ni -3.006 6.181 42.958", "Ni -6.721 4.587 43.034", "Si -1.341 4.557 42.918", "Si -6.472 6.230 41.353", "Si -1.906 6.094 40.898", "Si -4.472 4.547 42.077", "Ni -4.514 4.536 44.402", "Ni -0.691 6.223 44.432", "Si -2.962 6.196 45.222", "Si -6.111 6.212 44.612", "Si -0.998 4.530 45.967", "Ni -0.475 1.255 40.803", "Ni -4.116 2.750 40.673", "Ni -2.964 2.896 42.992", "Ni -6.784 1.188 43.014", "Si -1.405 1.190 42.853", "Si -6.409 2.918 41.426", "Si -1.919 3.023 40.898", "Si -4.554 1.202 42.223", "Ni -4.503 1.206 44.451", "Ni -0.713 2.843 44.414", "Si -2.963 2.869 45.239", "Si -6.129 2.870 44.571", "Si -1.017 1.196 45.983", "Si -5.588 0.806 36.577", "Si -1.932 0.909 36.996", "Ni -7.133 6.192 46.738", "Ni -3.248 4.529 46.794", "Si -5.518 4.523 46.560", "Ni -0.982 4.522 48.227", "Ni -4.875 6.186 48.155", "Ni -3.630 6.181 50.487", "Ni -7.423 4.513 50.541", "Si -2.004 4.513 50.365", "Si -7.115 6.183 48.998", "Si -2.595 6.187 48.381", "Si -5.189 4.517 49.728", "Ni -5.131 4.506 51.980", "Ni -1.325 6.173 51.924", "Ni -0.077 6.173 54.255", "Ni -3.883 4.506 54.311", "Si -6.162 4.506 54.104", "Si -3.571 6.173 52.748", "Si -6.744 6.173 52.130", "Si -1.636 4.506 53.486", "Ni -7.138 2.864 46.728", "Ni -3.256 1.194 46.802", "Si -5.530 1.197 46.576", "Ni -0.984 1.184 48.228", "Ni -4.870 2.857 48.157", "Ni -3.630 2.846 50.486", "Ni -7.424 1.182 50.537", "Si -2.006 1.179 50.369", "Si -7.117 2.851 48.991", "Si -2.592 2.857 48.381", "Si -5.186 1.185 49.728", "Ni -5.131 1.172 51.980", "Ni -1.325 2.839 51.924", "Ni -0.077 2.839 54.255", "Ni -3.883 1.172 54.311", "Si -6.162 1.172 54.104", "Si -3.571 2.839 52.748", "Si -6.744 2.839 52.130", "Si -1.636 1.172 53.486", "Cl -7.168 1.694 38.901"]}, "notes_on_the_results": {"warnings": ["At the interface r²SCAN puts Cl 1.08 eV lower in place of Si, so the main values aren't those of its lowest site.", "In r²SCAN the segregation energy from Si changes by −0.25 eV at the lower density, so the main value isn't a lone dopant's.", "Inside NiSi, r²SCAN puts Cl 2.25 eV lower in place of Si, so the main value from there isn't counted from its lowest site.", "In r²SCAN the segregation energy from NiSi changes by +1.08 eV at the lower density, so the main value isn't a lone dopant's."]}, "run_times": ["r²SCAN relaxation in our DFT code, 68 runs (152 to 305 atoms): 131 to 2,707 s each on 16 vCPUs (AMD EPYC, Intel Xeon).", "search of the dopant's sites with the learned potential PET-MAD (152 atoms): 554 s on 16 vCPUs (Intel Xeon).", "r²SCAN single point in our DFT code, 26 runs (2 to 305 atoms): 3 to 768 s each on 16 vCPUs (AMD EPYC).", "HSE06 single point in our DFT code, 10 runs (152 to 153 atoms): 308 to 541 s each on 32 vCPUs (AMD EPYC).", "HSE06 single point in our DFT code (2 atoms): 7 s on 16 vCPUs (AMD EPYC).", "r²SCAN band edges of a bulk crystal in our DFT code, 2 runs (2 atoms): 5 s each on 16 vCPUs (AMD EPYC).", "HSE06 band edges of a bulk crystal in our DFT code (2 atoms): 7 s on 16 vCPUs (AMD EPYC)."]}